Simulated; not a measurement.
{"formula": "SrBiNpO6", "space_group": "P-31c", "property": "effective masses", "method": {"name": "r²SCAN without spin–orbit coupling or phonons, as the bare bands' conductivity masses, averaged over each edge's carriers at 300 K", "program": "The DFT code and BoltzTraP2 26.3.1"}, "notes": ["A carrier's mass is the harmonic mean over directions.", "The distance to the next band is the least at one k-point, among the states within 0.1 eV of the edge.", "A density-of-states mass gives the effective density of states at 300 K, and can lie under the conductivity mass where a band isn't parabolic.", "Values are capped at 50 mₑ. A heavier mass is only rough, and the interpolation's noise can make it far too light.", "In reality an actinide's 5f bands are much changed by spin–orbit coupling and by correlation, which are left out, so the figures for any edge that is made of them are only a rough guide.", "Coordinates of k are in the reciprocal axes of the conventional cell.", "The remaining notes are on the crystal's structure and ground state.", "Where empty 5f levels set the gap, that in r²SCAN can be far narrower than a hybrid functional's, and we haven't tested it against measurement.", "With spin–orbit coupling a gap in r²SCAN is usually too narrow, so it needn't be nearer the real one than the gap without."], "caution": "Some of these results are doubtful; see the notes after them.", "values": {"electron_mass_mₑ": "over 50", "electron_masses_by_direction_mₑ": {"in the ab plane": "over 50", "along c": "over 50"}, "electron_density_of_states_mass_mₑ": 44, "effective_density_of_conduction_states_at_300_K_per_cm3": 7.2e+21, "conduction_bottom_at": "Γ", "distance_to_the_next_conduction_band_eV": 0.0, "hole_mass_mₑ": 4.3, "hole_masses_by_direction_mₑ": {"in the ab plane": 3.4, "along c": 9.4}, "hole_density_of_states_mass_mₑ": 7.8, "effective_density_of_valence_states_at_300_K_per_cm3": 5.4e+20, "valence_top_at": "M", "distance_to_the_next_valence_band_eV": 0.0}, "structure": {"cell": {"a": 5.902, "c": 9.929}, "sites": [["Sr", "2b", 0, 0, 0], ["Bi", "2c", "1/3", "2/3", 0.25], ["Np", "2d", "2/3", "1/3", 0.25], ["O", "12i", 0.04, 0.383, 0.6402]], "relaxed_in": "r²SCAN", "starting_structure": "a calculated one from the Alexandria database"}, "ground_state": {"method": "r²SCAN", "program": "dft", "energy_above_hull_meV_per_atom": 114, "magnetic_order": "none"}, "notes_on_the_results": {"notes": ["Electrons, whose edge lies at Γ: 330 mₑ in the ab plane and 8900 along c, with a harmonic mean of 480. Their density-of-states mass, with all bands and valleys, is 43.7 mₑ. At the edge's own wavevector, the next band lies 0.01 eV higher. Among the states within 0.1 eV of the edge, that vertical distance falls to zero.", "With spin–orbit coupling the conduction bottom is at a point near k = (0.5, −0.25, 0.21), so the electrons' masses may differ from these.", "The gap of these bands, 1.38 eV, is well under HSE06's with spin–orbit coupling, 2.57, so their edges may be other states than the real ones, or have other shapes."], "on_the_method": {"known_error": "We have no test on bands as narrow as its electrons' and holes', whose masses depend strongly on the functional, and whose real carriers often hop as small polarons."}}, "run_times": {"this_property": ["r²SCAN single point with band energies, 2 runs (18 atoms, 48 k-points): 15 s (bands at 32 k-points) and 22 s (bands at 15 k-points) on 4 vCPUs (AMD EPYC).", "r²SCAN single point with band energies, 3 runs (18 atoms, 48 k-points): from 11 s (bands at 131 k-points) to 30 s (bands at 320 k-points) on 16 vCPUs (AMD EPYC), summing to 60 s.", "BoltzTraP2, band interpolation and Boltzmann transport (18 atoms, 8 bands, 138 irreducible k-points): 7 s on 4 vCPUs (Intel Xeon).", "Together these used 19 vCPU-minutes."]}}